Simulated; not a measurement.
{"reaction": "GaF3(SMe2) → GaF3 + Me2S", "what": "Loss of SMe2 from (dimethyl sulfide)trifluorogallium as a neutral molecule, in the gas", "ligands": {"SMe2": "dimethyl sulfide"}, "about": "Each species is calculated as one uncharged molecule in vacuum, in its lowest form found, whatever its form in a real solid, liquid or vapour. Molecules are chosen to fill series, and some have never been made.", "series": ["Loss of SMe2 from MF3(SMe2) as a neutral molecule, in the gas", "Loss of L from GaF3L as a neutral molecule, in the gas", "Loss of SMe2 from Ga(SMe2)Z3 as a neutral molecule, in the gas"], "method": {"program": "The DFT code, in Gaussian basis sets, with all electrons and scalar relativity (X2C).", "structures": "Shapes, conformers and spins were searched with the learned potential OrbMol-v2. The lowest few of each spin were then relaxed in PBE0-D3(BJ), which also gave the harmonic vibrations. That used x2c-TZVPPall on C and H, and the energies' basis on other atoms.", "energies": "Single points on those structures, each with a search for lower electronic states, in x2c-TZVPPall (quadruple zeta from K on) with added diffuse functions, and with no counterpoise correction. Open shells are unrestricted, and so is a singlet where that lowers it. Each species has the spin that is lowest in ωB97M-V, which is the main method. ωB97M(2) is a double hybrid.", "CCSD(T)": "On restricted Hartree–Fock orbitals, in x2c-TZVPPall, plus MP2's change on going to x2c-QZVPPall with added diffuse functions. Hf to Hg instead have cc-pwCVTZ-PP and cc-pwCVQZ-PP, with core potentials. The valence is correlated, with any shells just under it, and the rest is frozen. It isn't extrapolated to a complete basis.", "thermal_terms": "An ideal gas at 1 bar, of rigid rotors with PBE0-D3(BJ)'s unscaled harmonic vibrations. The entropy of modes under about 100 cm⁻¹ is damped by Grimme's formula. Only one conformer counts, so entropies and free energies of floppy molecules are rough. All the methods share these terms, and the spin–orbit shift.", "charges_and_bond_orders": "Intrinsic charges and spin populations come from the DFT code's own form of intrinsic atomic orbitals, and bond orders are Wiberg–Mayer indices in similar orbitals.", "spin_orbit_coupling": "Only degenerate radicals' first-order lowering is counted, from their PBE0 orbitals, or for a free atom from the DFT code's built-in PBE atom."}, "check_against_measurements": "On 25 measured binding enthalpies of neutral ligands (mostly CO on transition metals, and amines and ethers on group 13), ωB97M-V is off by a mean of 13 kJ/mol (12%), and misses the marks that were set beforehand. Its changes between like molecules are 52% off, and 23 of the 27 clear ones have the right sign. The other methods' mean errors are PBE0-D3(BJ) 14% (a miss), r²SCAN-D4 17% (a miss), ωB97M(2) 27% (a miss), CCSD(T) 9.9% on 18. CCSD(T)'s leaves out 2 cases with a free Cu atom or opposed spins, withheld by a rule made after this check showed that such values can be far off.", "check_of_the_search": "Of 139 random reactions that were searched again, with 2.5 times the effort and other random starts, 0 of 263 species and 2 of 32 saddles came out over 4 kJ/mol lower. The largest fall in a barrier was 41 kJ/mol (13%). The reaction enthalpies moved by a mean of 0.1 kJ/mol (0.04%). That leaves out 1 whose repeat hadn't ended.", "products_less_reactants": {"enthalpy_at_298_K_kJ_per_mol": {"ωB97M-V": 126.6, "PBE0-D3(BJ)": 129.6, "r²SCAN-D4": 135.8, "ωB97M(2)": 127.2, "CCSD(T)": 127.4}, "agreement": "The 5 values agree on its sign. They span 9 kJ/mol, or 7% of ωB97M-V's.", "its_parts_kJ_per_mol": {"ωB97M-V electronic energy": 132.9, "spin–orbit shift": 0.0, "PBE0-D3(BJ) zero-point energy": -5.6, "heating to 298 K": -0.8}, "PBE0-D3(BJ)_entropy_at_298_K_J_per_mol_K": 146, "ωB97M-V_Gibbs_energy_at_1_bar_kJ_per_mol": {"298 K": 83, "500 K": 52, "700 K": 21}, "D3(BJ)_dispersion's_part_of_PBE0's_value_kJ_per_mol": 11.6}, "the_broken_bond_in_PBE0-D3(BJ)": {"ligand": "SMe2", "distances_Å": {"Ga–S": 2.39}, "bond_order": 0.54, "relaxed_force_constant_N_per_m": 99, "ligand's_intrinsic_charge_e": 0.39, "ligand's_Bader_charge_e": 0.23, "electronic_energy_to_part_the_unrelaxed_fragments_kJ_per_mol": 170, "their_relaxation_afterwards_kJ_per_mol": {"the rest": -32, "the ligand": -2}}, "ceilings_on_the_rate": {"method": "A rough ceiling, as no path was searched: the equilibrium constant, times the rate at which the two products would rejoin if every collision of hard spheres 5 Å across did so, and at most kT/h. A barrier to rejoining, a change of spin or the need to line up makes the real rate lower, perhaps by powers of ten. It's the forward rate alone, in the high-pressure limit, so a small molecule at a reactor's pressure can be far slower, and a surface far faster. The rates aren't checked against measurements, and an error of 10 kJ/mol changes one 8-fold at 300 °C. The methods share their entropies, whose error can be tenfold too, and isn't in the spread.", "200 °C": {"log10_of_the_rate_per_s": {"ωB97M-V": 3.6, "PBE0-D3(BJ)": 3.3, "r²SCAN-D4": 2.6, "ωB97M(2)": 3.5, "CCSD(T)": 3.5}, "spread_across_methods_in_powers_of_ten": 1.0, "in_ωB97M-V": {"set_by": "the products' parting", "ΔH_kJ_per_mol": 124, "log10_of_the_prefactor_of_exp(−ΔH/RT)_per_s": 17.3}}, "300 °C": {"log10_of_the_rate_per_s": {"ωB97M-V": 6.0, "PBE0-D3(BJ)": 5.8, "r²SCAN-D4": 5.2, "ωB97M(2)": 6.0, "CCSD(T)": 6.0}, "spread_across_methods_in_powers_of_ten": 0.8, "in_ωB97M-V": {"set_by": "the products' parting", "ΔH_kJ_per_mol": 122, "log10_of_the_prefactor_of_exp(−ΔH/RT)_per_s": 17.2}}, "400 °C": {"log10_of_the_rate_per_s": {"ωB97M-V": 7.7, "PBE0-D3(BJ)": 7.5, "r²SCAN-D4": 7.0, "ωB97M(2)": 7.7, "CCSD(T)": 7.7}, "spread_across_methods_in_powers_of_ten": 0.7, "in_ωB97M-V": {"set_by": "the products' parting", "ΔH_kJ_per_mol": 121, "log10_of_the_prefactor_of_exp(−ΔH/RT)_per_s": 17.1}}}, "species": [{"species": "GaF3(SMe2)", "name": "(dimethyl sulfide)trifluorogallium", "formula": "C2H6F3GaS", "spin": "singlet", "starts_relaxed": {"by the learned potential": 32, "by DFT, until clearly higher": 1}, "in_PBE0-D3(BJ)": {"bonds_to_the_centre": [{"ligand": "F", "count": 1, "distances_Å": {"Ga–F": 1.76}, "bond_order": 0.63, "relaxed_force_constant_N_per_m": 363, "ligand's_intrinsic_charge_e": -0.59}, {"ligand": "F", "count": 2, "distances_Å": {"Ga–F": 1.746}, "bond_order": 0.66, "relaxed_force_constant_N_per_m": 383, "ligand's_intrinsic_charge_e": -0.58}, {"ligand": "SMe2", "count": 1, "distances_Å": {"Ga–S": 2.39}, "bond_order": 0.54, "relaxed_force_constant_N_per_m": 99, "ligand's_intrinsic_charge_e": 0.39}], "angles_degrees": {"F–Ga–F": [115, 119], "F–Ga–S": [98, 103]}, "centre's_charge_e": {"intrinsic": 1.35, "Bader": 1.99}, "dipole_moment_D": 6.62, "highest_filled_level_eV": -8.86, "orbital_gap_eV": 8.01, "zero_point_energy_kJ_per_mol": 220.9, "entropy_at_298_K_J_per_mol_K": 429, "strongest_harmonic_infrared_bands_[cm⁻¹,km/mol]": [[218, 84], [294, 43], [627, 34], [676, 103], [700, 102]], "atoms_Å": "Ga 0.000 0.000 0.000; F 0.615 1.463 -0.762; F -1.626 -0.438 -0.462; F 0.497 -0.221 1.660; C 1.014 -1.019 -2.843; S 1.347 -1.591 -1.169; C 2.948 -0.834 -0.848; H 1.092 0.066 -2.884; H -0.002 -1.327 -3.084; H 1.716 -1.494 -3.526; H 3.697 -1.310 -1.478; H 3.176 -1.017 0.201; H 2.894 0.237 -1.034"}}, {"species": "GaF3", "name": "gallium trifluoride", "formula": "F3Ga", "spin": "singlet", "starts_relaxed": {"by the learned potential": 16, "by DFT, until clearly higher": 3}, "in_PBE0-D3(BJ)": {"bonds_to_the_centre": [{"ligand": "F", "count": 3, "distances_Å": {"Ga–F": 1.715}, "bond_order": 0.74, "relaxed_force_constant_N_per_m": 473, "ligand's_intrinsic_charge_e": -0.54}], "angles_degrees": {"F–Ga–F": [120]}, "centre's_charge_e": {"intrinsic": 1.61, "Bader": 2.08}, "dipole_moment_D": 0.01, "highest_filled_level_eV": -11.87, "orbital_gap_eV": 9.35, "zero_point_energy_kJ_per_mol": 16.5, "entropy_at_298_K_J_per_mol_K": 292, "strongest_harmonic_infrared_bands_[cm⁻¹,km/mol]": [[185, 59], [200, 58], [757, 224]], "atoms_Å": "Ga 0.000 0.000 0.000; F 0.340 1.024 -1.333; F 1.216 -0.320 1.166; F -1.557 -0.701 0.165"}}, {"species": "Me2S", "name": "dimethyl sulfide", "formula": "C2H6S", "smiles": "CSC", "spin": "singlet"}], "run_times": ["search over shapes, conformers and spins, with the learned potential OrbMol-v2, 3 runs (4 to 13 atoms): 14 to 36 s each on 4 vCPUs (AMD EPYC, Intel Xeon).", "PBE0-D3(BJ) relaxations and vibrations, in the DFT code (13 atoms): 116 s on 8 vCPUs (AMD EPYC).", "single points in four functionals, with PBE0's charges and bond orders, in the DFT code (13 atoms): 57 s on 8 vCPUs (AMD EPYC).", "PBE0-D3(BJ) relaxations and vibrations, in the DFT code, 2 runs (4 to 9 atoms): 12 to 49 s each on 4 vCPUs (AMD EPYC).", "single points in four functionals, with PBE0's charges and bond orders, in the DFT code, 2 runs (4 to 9 atoms): 14 to 29 s each on 4 vCPUs (AMD EPYC).", "CCSD(T) in a triple-zeta basis, and MP2 in a quadruple-zeta one, in the DFT code (13 atoms): 103 s on 16 vCPUs (AMD EPYC).", "CCSD(T) in a triple-zeta basis, and MP2 in a quadruple-zeta one, in the DFT code, 2 runs (4 to 9 atoms): 7 to 10 s each on 8 vCPUs (AMD EPYC).", "PBE0-D3(BJ) single points of the two unrelaxed fragments, in the DFT code (4 atoms): 10 s on 4 vCPUs (AMD EPYC)."]}